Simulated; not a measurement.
{"formula": "NbWSi4", "space_group": "C2/m", "property": "Bader charges", "method": {"name": "r²SCAN, with Bader's analysis of the density", "program": "our DFT code", "known_error": "In our tests on over 100 crystals, our DFT code's and VASP's mean charges of an element differed by 0.01 e in the median, and by about 0.3 e at most, in perchlorates, where our DFT code's match a calculation with all the electrons."}, "notes": ["Sites are numbered by element in the order of the structure's list, and are given only where an element's atoms differ by 0.05 e or more.", "A Bader charge is not an oxidation state: in a salt it's usually smaller, and in an alloy it also counts how the atoms share the space.", "Our own script averages the atoms' charges, and gives any maximum of the density on a bond between two like atoms of a non-metal or metalloid to those atoms.", "Electrons between the atoms, as in an electride, count as an atom's unless the density has a maximum there.", "The values leave out spin–orbit coupling."], "structure": {"cell": {"a": 8.613, "b": 3.239, "c": 6.495, "beta": 112.02}, "sites": [["Nb", "2a", 0, 0, 0], ["W", "2c", 0, 0, 0.5], ["Si", "4i", 0.3341, 0, 0.1719], ["Si", "4i", 0.3336, 0, 0.6631]], "relaxed_in": "r²SCAN", "starting_structure": "a calculated one from the Alexandria database"}, "values": {"mean_charges_e": {"Nb": 0.89, "W": 0.13, "Si": -0.26}, "charges_of_unlike_sites_e": {"Si1": -0.29, "Si2": -0.22}, "mean_basin_volumes_Å3": {"Nb": 13.2, "W": 15.6, "Si": 13.8}}, "ground_state": {"method": "r²SCAN", "program": "our DFT code", "energy_above_hull_meV_per_atom": 49, "magnetic_order": "none"}, "run_times": {"this_property": ["Our DFT code, r²SCAN single point with Bader charges (6 atoms, 1,152 k-points): 27 s on 4 vCPUs (AMD EPYC)."]}}